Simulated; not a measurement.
{"formula": "In4Te3", "space_group": "Pnnm", "property": "Seebeck coefficient against doping and temperature", "of": {"carriers": "electrons"}, "method": {"name": "Boltzmann equation at a constant relaxation time, on r²SCAN's bands with spin–orbit coupling and without rVV10", "program": "The DFT code and BoltzTraP2 26.3.1", "known_error": "In our tests on 18 doped crystals with gaps under 1 eV in r²SCAN, it missed 76 measured coefficients by 24 μV/K in the median, and nine in ten by under 100. Our checks add no k-points between the lines that a note describes, so a value can occasionally be off by several times what they show, above all where many bands cross near an edge, as in a supercell."}, "notes": ["The undoped values hang on the gap, and the coefficient above all on the assumption that electrons and holes have the same relaxation time. At 300 K they hold only for a perfect crystal, since a real one's defects can outnumber so few carriers.", "Each mass is that of one parabolic band with as many electrons and the same conductivity or Seebeck coefficient. Those are of the electrons alone, and count the undoped crystal's own among them.", "The values without an axis are for grains of all orientations side by side.", "While one sign of carrier conducts, the coefficient depends on how the relaxation time changes with energy, and not on its length. The second set of values has scattering in proportion to the density of states, which in doped crystals missed measurements by more, nearly always falling short, and sometimes had the wrong sign.", "Doping only moves the Fermi level in the static crystal's bands, which is crude at 10²¹ per cm³. Phonon drag and polarons are left out, and whether the crystal can be so doped or so heated isn't calculated."], "caution": "Some of these results are doubtful; see the notes after them.", "values": {"net_doping_per_cm3": [1e+18, 1e+19, 1e+20, 1e+21], "seebeck_coefficient_microvolt_per_K": {"300 K": [-297, -137, -98, -31], "600 K": [-277, -289, -172, -62], "900 K": [-127, -282, -226, -86]}, "seebeck_coefficient_with_scattering_by_density_of_states_microvolt_per_K": {"300 K": [-251, -63, 12, -6], "600 K": [-207, -145, -13, -17], "900 K": [-54, -137, -63, -25]}, "seebeck_coefficient_by_axis_microvolt_per_K": {"a": {"300 K": [-304, -147, -103, -33], "600 K": [-393, -306, -179, -64], "900 K": [-292, -349, -233, -89]}, "b": {"300 K": [-303, -140, -100, -30], "600 K": [-172, -288, -172, -56], "900 K": [-43, -236, -222, -77]}, "c": {"300 K": [-285, -120, -89, -30], "600 K": [-275, -263, -160, -66], "900 K": [-56, -244, -217, -93]}}, "conductivity_over_relaxation_time_1e18_per_ohm_m_s": {"300 K": [0.15, 1.4, 9.6, 63], "600 K": [0.19, 1.1, 8.8, 60], "900 K": [0.79, 1.2, 7.9, 56]}, "conductivity_over_relaxation_time_by_axis_1e18_per_ohm_m_s": {"a": {"300 K": [0.16, 1.6, 13, 85], "600 K": [0.2, 1.3, 12, 81], "900 K": [0.76, 1.4, 10, 76]}, "b": {"300 K": [0.14, 1.4, 9.8, 63], "600 K": [0.22, 1.1, 8.9, 59], "900 K": [0.98, 1.3, 7.9, 53]}, "c": {"300 K": [0.15, 1.3, 6.6, 41], "600 K": [0.15, 0.88, 6.1, 39], "900 K": [0.62, 0.89, 5.4, 37]}}, "undoped_seebeck_coefficient_microvolt_per_K": {"300 K": -33, "600 K": -57, "900 K": -96}, "undoped_seebeck_coefficient_with_scattering_by_density_of_states_microvolt_per_K": {"300 K": -203, "600 K": -73, "900 K": -36}, "undoped_seebeck_coefficient_by_axis_microvolt_per_K": {"a": {"300 K": -365, "600 K": -288, "900 K": -272}, "b": {"300 K": 240, "600 K": 87, "900 K": -13}, "c": {"300 K": -245, "600 K": -72, "900 K": -22}}, "undoped_conductivity_over_relaxation_time_1e18_per_ohm_m_s": {"300 K": 0.0027, "600 K": 0.14, "900 K": 0.77}, "undoped_conductivity_over_relaxation_time_by_axis_1e18_per_ohm_m_s": {"a": {"300 K": 0.002, "600 K": 0.12, "900 K": 0.72}, "b": {"300 K": 0.004, "600 K": 0.2, "900 K": 0.98}, "c": {"300 K": 0.002, "600 K": 0.11, "900 K": 0.61}}, "undoped_carriers_of_each_sign_per_cm3": {"300 K": 9500000000000000.0, "600 K": 6.6e+17, "900 K": 5e+18}, "fermi_level_above_the_conduction_band_bottom_eV": {"300 K": [-0.02, 0.07, 0.2, 0.42], "600 K": [-0.11, 0.0, 0.16, 0.41], "900 K": [-0.14, -0.08, 0.11, 0.39]}, "conductivity_mass_in_electron_masses": {"300 K": [0.19, 0.2, 0.29, 0.45], "600 K": [0.24, 0.25, 0.32, 0.47], "900 K": [0.32, 0.32, 0.36, 0.51]}, "seebeck_mass_in_electron_masses": {"300 K": [0.22, 0.25, 0.76, 1.1], "600 K": [0.42, 0.48, 0.81, 1.0], "900 K": [0.7, 0.71, 0.87, 1.0]}, "highest_power_factor_over_relaxation_time_1e10_W_per_m_K2_s": {"300 K": 11, "600 K": 33, "900 K": 53}, "doping_at_that_power_factor_per_cm3": {"300 K": 3e+20, "600 K": 3e+20, "900 K": 4e+20}, "seebeck_coefficient_at_that_power_factor_microvolt_per_K": {"300 K": -70, "600 K": -117, "900 K": -143}, "with_a_coefficient_of_at_least_100_microvolt_per_K": {"highest_power_factor_over_relaxation_time_1e10_W_per_m_K2_s": {"300 K": 9.1}, "doping_at_that_power_factor_per_cm3": {"300 K": 9e+19}, "seebeck_coefficient_at_that_power_factor_microvolt_per_K": {"300 K": -100}}, "gap_of_these_bands_eV": 0.31}, "structure": {"cell": {"a": 12.838, "b": 15.713, "c": 4.454}, "sites": [["In", "4g", 0.0257, 0.1852, 0], ["In", "4g", 0.1063, 0.4292, 0], ["In", "4g", 0.1456, 0.0375, 0], ["In", "4g", 0.1554, 0.7145, 0], ["Te", "4g", 0.3525, 0.4241, 0], ["Te", "4g", 0.3598, 0.0961, 0], ["Te", "4g", 0.3628, 0.7758, 0]], "relaxed_in": "r²SCAN+rVV10", "starting_structure": "a measured one from the Crystallography Open Database"}, "ground_state": {"method": "r²SCAN+rVV10", "program": "dft", "energy_above_hull_meV_per_atom": 0, "magnetic_order": "none"}, "notes_on_the_results": {"notes": ["The undoped crystal's own electrons and holes change the coefficient by 10 μV/K or more up to 10¹⁸ per cm³ at 600 K and up to 10¹⁹ at 900 K, and the second set's often at heavier doping and lower temperature too. Those values hang on the gap, and on giving electrons and holes the same relaxation time. r²SCAN usually makes a gap too narrow. HSE06 gives these bands a gap of 0.44 eV.", "The bands have a gap of 0.31 eV, against a gap of 0.34 eV without spin–orbit coupling.", "The sums count the calculated bands' states within 1.2 eV of the band edges, with BoltzTraP2's limit on the Fermi function's argument (fd._FD_XMAX) set to 60. For the second set, our script finds the mean squared velocity at each energy in bins of 0.005 meV, on up to eight randomly shifted k-meshes.", "BoltzTraP2 interpolated the bands from 762 k-points that symmetry leaves distinct, and misses further points near the edges by about 3 meV. The crystal's lattice planes lie up to 15.7 Å apart, so each k-point near a band edge was put on a line of 16 across the zone, at right angles to those planes. As a check, the sums were repeated with lines of half as many, and with a Fourier series that is smoother from one line to the next, each time with other random shifts. That changes the given tables of Seebeck coefficients and conductivities by 3% or less, with a coefficient's size taken as at least 86 μV/K and at most 500.", "The highest power factor is sought among the dopings of 10¹⁷ to 10²¹ per cm³ that give the coefficient the carriers' own sign, and leave the Fermi level within 0.5 eV of the gap. At 300 K its coefficient is under 100 μV/K in size, so the carriers' own conduction of heat would leave a poor thermoelectric.", "The remaining notes are on the crystal's structure and ground state.", "The ground state's band edges weren't searched for again with spin–orbit coupling, so its gap with that may be too wide.", "In r²SCAN+rVV10, a gap as narrow as this crystal's is often half the real one, or less."]}, "run_times": {"this_property": ["r²SCAN single point, 2 runs (28 atoms): 38 s (12 k-points) and 64 s (60 k-points) on 4 vCPUs (Intel Xeon 6975P-C).", "r²SCAN single point with band energies (28 atoms, 24 k-points, bands at 66 k-points): 4 s on one H100 GPU.", "r²SCAN single point with band energies (28 atoms, 24 k-points, bands at 4 k-points): 34 s on 4 vCPUs (Intel Xeon 6975P-C).", "r²SCAN+SOC single point with band energies, 8 runs (28 atoms, 24 k-points): from 74 s (bands at 18 k-points) to 6.8 min (bands at 93 k-points) on 16 vCPUs, summing to 39 min.", "r²SCAN+SOC single point with band energies, 2 runs (28 atoms, 24 k-points): 6 s (bands at 42 k-points) and 9 s (bands at 94 k-points) on one H100 GPU.", "BoltzTraP2, band interpolation and Boltzmann transport, 3 runs (28 atoms, 17 bands): from 17 s (762 irreducible k-points) to 26 s (494 irreducible k-points) on 4 vCPUs (AMD EPYC), summing to 65 s.", "Together these used 11 vCPU-hours and 19 s of an H100."]}}